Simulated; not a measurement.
{"formula": "HfTi3As4", "space_group": "P3m1", "property": "plasma frequency and Fermi velocity", "method": {"name": "r²SCAN", "program": "The DFT code and BoltzTraP2 26.3.1", "known_error": "In our tests on 28 metals, its plasma frequencies missed the measured ones by 13% in the median and were mostly too high, most of all in the magnets Fe and FeSn, at 1.7 and 2.6 times the measured."}, "notes": ["BoltzTraP2 interpolated the bands from 481 irreducible k-points. The sums over the Fermi surface are at 300 K, without spin–orbit coupling. The plasma frequency is Drude's, unscreened. All electrons are taken to have one mean free path λ, which isn't calculated. Correlations that make electrons heavier are left out."], "structure": {"cell": {"a": 3.685, "c": 12.187}, "sites": [["Hf", "1a", 0, 0, 0], ["Ti", "1a", 0, 0, 0.2703], ["Ti", "1b", "1/3", "2/3", 0.4983], ["Ti", "1b", "1/3", "2/3", 0.7582], ["As", "1a", 0, 0, 0.6281], ["As", "1b", "1/3", "2/3", 0.14], ["As", "1c", "2/3", "1/3", 0.3843], ["As", "1c", "2/3", "1/3", 0.8712]], "relaxed_in": "r²SCAN", "starting_structure": "a calculated one from the Open Quantum Materials Database"}, "values": {"plasma_frequency_eV": 2.48, "rms_fermi_velocity_1e5_m_per_s": 3.08, "resistivity_times_mean_free_path_1e-16_ohm_m2": 26.5, "lowest_plasma_frequency_eV": 1.9, "highest_plasma_frequency_eV": 2.72, "resistivity_times_mean_free_path_along_best_axis_1e-16_ohm_m2": 23.1, "resistivity_times_mean_free_path_along_worst_axis_1e-16_ohm_m2": 37.3}, "ground_state": {"method": "r²SCAN", "program": "dft", "energy_above_hull_meV_per_atom": 2, "magnetic_order": "none"}, "notes_on_the_results": {"notes": ["The plasma frequency is 2.72 eV in the ab plane and 1.90 along c, with a root mean square of 2.48. On their own k-mesh, these sums have 0.44 states per eV and atom at the Fermi level.", "The resistivity times λ is 23.1 × 10⁻¹⁶ Ω m² in the ab plane and 37.3 along c, with a harmonic mean of 26.5."]}, "run_times": {"this_property": ["r²SCAN single point with band energies (8 atoms, 432 k-points, bands at 77 k-points): 24 s on 4 vCPUs (AMD EPYC).", "r²SCAN single point with band energies, 4 runs (8 atoms, 432 k-points): from 13 s (bands at 182 k-points) to 22 s (bands at 320 k-points) on 16 vCPUs (AMD EPYC), summing to 73 s.", "BoltzTraP2, band interpolation and Boltzmann transport, 3 runs (8 atoms, 9 bands): from 4 s (77 irreducible k-points) to 5 s (481 irreducible k-points) on 4 vCPUs (Intel Xeon), summing to 14 s.", "Together these used 22 vCPU-minutes."]}}